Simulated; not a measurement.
{"formula": "Sr6Mg7H26", "space_group": "C2/m", "property": "Seebeck coefficient against doping and temperature", "of": {"carriers": "electrons"}, "method": {"name": "Boltzmann equation at a constant relaxation time, on r²SCAN's bands with spin–orbit coupling", "program": "The DFT code and BoltzTraP2 26.3.1", "known_error": "In our only tests with gaps over 1 eV in r²SCAN, on three oxides and TiCoSb, whose gaps reach 2.2 eV, it fell short of all 14 measured coefficients, typically by a third. Our checks add no k-points between the lines that a note describes, so a value can occasionally be off by several times what they show, above all where many bands cross near an edge, as in a supercell."}, "notes": ["Each mass is that of one parabolic band with as many electrons and the same conductivity or Seebeck coefficient.", "The values without an axis are for grains of all orientations side by side. In so low a symmetry the axes are the conductivity's principal ones, which are found anew at each doping and temperature.", "While one sign of carrier conducts, the coefficient depends on how the relaxation time changes with energy, and not on its length. The second set of values has scattering in proportion to the density of states, which in doped crystals missed measurements by more, nearly always falling short, and sometimes had the wrong sign.", "The highest power factor is sought among the dopings of 10¹⁷ to 10²¹ per cm³ that give the coefficient the carriers' own sign, and leave the Fermi level within 0.5 eV of the gap.", "Doping only moves the Fermi level in the static crystal's bands, which is crude at 10²¹ per cm³. Phonon drag and polarons are left out, and whether the crystal can be so doped or so heated isn't calculated.", "The remaining notes are on the crystal's structure and ground state.", "The measured crystal that matches it was made under high pressure, and may be only metastable at normal pressure.", "The gap in r²SCAN is typically 20 to 30% too narrow, by our tests."], "structure": {"cell": {"a": 18.14, "b": 5.618, "c": 11.549, "beta": 128.45}, "sites": [["Sr", "4i", 0.1443, 0, 0.4064], ["Sr", "4i", 0.1598, 0, 0.9018], ["Sr", "4i", 0.3512, 0, 0.8455], ["Mg", "2a", 0, 0, 0], ["Mg", "4h", 0, 0.2441, 0.5], ["Mg", "4i", 0.2783, 0, 0.2901], ["Mg", "4i", 0.4844, 0, 0.2207], ["H", "4i", 0.0931, 0, 0.5771], ["H", "4i", 0.1291, 0, 0.1684], ["H", "4i", 0.3503, 0, 0.0763], ["H", "4i", 0.3849, 0, 0.6708], ["H", "4i", 0.4122, 0, 0.4231], ["H", "8j", 0.0124, 0.2264, 0.6789], ["H", "8j", 0.0263, 0.2535, 0.9162], ["H", "8j", 0.2452, 0.2588, 0.6193], ["H", "8j", 0.2483, 0.2662, 0.8537]], "relaxed_in": "r²SCAN", "starting_structure": "a calculated one from the Materials Project"}, "values": {"net_doping_per_cm3": [1e+18, 1e+19, 1e+20, 1e+21], "seebeck_coefficient_microvolt_per_K": {"300 K": [-566, -369, -177, -24], "600 K": [-633, -434, -237, -57], "900 K": [-670, -471, -274, -90]}, "seebeck_coefficient_with_scattering_by_density_of_states_microvolt_per_K": {"300 K": [-532, -336, -154, -15], "600 K": [-612, -414, -220, -30], "900 K": [-646, -448, -250, -49]}, "seebeck_coefficient_by_axis_microvolt_per_K": {"best conducting": {"300 K": [-571, -373, -182, -28], "600 K": [-638, -440, -242, -56], "900 K": [-671, -473, -275, -82]}, "second": {"300 K": [-555, -357, -162, -13], "600 K": [-612, -413, -215, -50], "900 K": [-650, -452, -255, -92]}, "third": {"300 K": [-582, -386, -204, -23], "600 K": [-661, -463, -265, -72], "900 K": [-702, -503, -305, -116]}}, "conductivity_over_relaxation_time_1e18_per_ohm_m_s": {"300 K": [0.028, 0.28, 2.7, 20], "600 K": [0.025, 0.25, 2.5, 19], "900 K": [0.022, 0.22, 2.2, 17]}, "conductivity_over_relaxation_time_by_axis_1e18_per_ohm_m_s": {"best conducting": {"300 K": [0.049, 0.49, 4.8, 40], "600 K": [0.046, 0.46, 4.5, 37], "900 K": [0.041, 0.41, 4.0, 32]}, "second": {"300 K": [0.028, 0.28, 2.6, 12], "600 K": [0.022, 0.22, 2.1, 12], "900 K": [0.018, 0.17, 1.7, 11]}, "third": {"300 K": [0.0075, 0.074, 0.75, 8.4], "600 K": [0.0082, 0.082, 0.84, 8.2], "900 K": [0.0084, 0.084, 0.84, 7.9]}}, "fermi_level_above_the_conduction_band_bottom_eV": {"300 K": [-0.11, -0.05, 0.02, 0.22], "600 K": [-0.27, -0.15, -0.02, 0.21], "900 K": [-0.44, -0.27, -0.08, 0.18]}, "conductivity_mass_in_electron_masses": {"300 K": [1.0, 1.0, 1.0, 1.4], "600 K": [1.1, 1.1, 1.1, 1.5], "900 K": [1.3, 1.3, 1.3, 1.7]}, "seebeck_mass_in_electron_masses": {"300 K": [1.8, 1.8, 1.7, 0.8], "600 K": [1.5, 1.5, 1.4, 0.97], "900 K": [1.3, 1.3, 1.3, 1.1]}, "highest_power_factor_over_relaxation_time_1e10_W_per_m_K2_s": {"300 K": 8.7, "600 K": 15, "900 K": 20}, "doping_at_that_power_factor_per_cm3": {"300 K": 1e+20, "600 K": 2e+20, "900 K": 3e+20}, "seebeck_coefficient_at_that_power_factor_microvolt_per_K": {"300 K": -159, "600 K": -176, "900 K": -180}, "gap_of_these_bands_eV": 3.49}, "ground_state": {"method": "r²SCAN", "program": "dft", "energy_above_hull_meV_per_atom": 3, "magnetic_order": "none"}, "notes_on_the_results": {"notes": ["The bands have a gap of 3.49 eV, against a gap of 3.49 eV without spin–orbit coupling.", "Within 0.3 eV of their bottom, the conduction bands have minima at a point near k = (0.64, 0, −0.53) (2 valleys) and at a point near k = (0.64, 0, −0.74) (2 valleys, 0.23 eV higher). Here k is in the reciprocal axes of the conventional cell. Valleys with a barrier of under 15 meV between them count as one. Where two bands cross, the interpolation can make the crossing look like a valley.", "The sums count the calculated bands' states within 1.2 eV of the band edges, with BoltzTraP2's limit on the Fermi function's argument (fd._FD_XMAX) set to 60. For the second set, our script finds the mean squared velocity at each energy in bins of 0.005 meV, on up to eight randomly shifted k-meshes.", "BoltzTraP2 interpolated the bands from 1,301 k-points that symmetry leaves distinct, and misses further points near the edges by about 1 meV. The crystal's lattice planes lie up to 9.0 Å apart, so each k-point near a band edge was put on a line of 16 across the zone, at right angles to those planes. As a check, the sums were repeated with lines of half as many, and with a Fourier series that is smoother from one line to the next, each time with other random shifts. That changes the given tables of Seebeck coefficients and conductivities by 1% or less, with a coefficient's size taken as at least 86 μV/K and at most 500."]}, "run_times": {"this_property": ["r²SCAN+SOC single point with band energies, 3 runs (39 atoms, 24 k-points): from 38 s (bands at 28 k-points) to 3.5 min (bands at 171 k-points) on 16 vCPUs (Intel Xeon), summing to 7.0 min.", "r²SCAN+SOC single point with band energies, 5 runs (39 atoms, 24 k-points): from 2.3 min (bands at 194 k-points) to 5.6 min (bands at 193 k-points) on 16 vCPUs (Intel Xeon), summing to 16 min.", "BoltzTraP2, band interpolation and Boltzmann transport, 3 runs (39 atoms, 14 bands): from 32 s (658 irreducible k-points) to 42 s (1,301 irreducible k-points) on 4 vCPUs (AMD EPYC), summing to 1.9 min.", "BoltzTraP2, band interpolation and search for valleys (39 atoms, 14 bands, 341 irreducible k-points): 2 s on 4 vCPUs (AMD EPYC).", "Together these used 6.4 vCPU-hours."]}}